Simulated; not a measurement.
{"formula": "Ca2Bi", "space_group": "I4/mmm", "property": "surface energy and band edges", "of": {"face": "(1 0 1)", "terminations": ["Ca, with Ca at 0.80 Å and Bi at 1.68 Å beneath it as cut", "Ca, with Bi at 0.88 Å beneath it as cut"]}, "method": {"name": "r²SCAN+rVV10 on a slab, with HSE06 for the band edges that are marked so", "program": "dft", "known_error": "In our tests on ten faces, ionisation energies were on average 0.4 eV off in HSE06 and 0.8 in r²SCAN, and up to 1.1 and 1.7 too low (MgO), and seven faces' affinities 0.3 and 0.4 eV off on average, and up to 0.9 and 1.2; the surface energy is untested."}, "notes": ["The cut breaks 14.2 Ca–Bi (3.33 to 3.46 Å) bonds per nm², besides 14.2 Ca–Ca (3.40 to 3.80 Å) contacts, for the two new faces together.", "The slab's two sides differ, so its energy and stress are their means, and any pair of numbers is in the order of the terminations.", "The slab is bare and stoichiometric. A learned potential (PET-OMat) chose its cut and starting positions, from which r²SCAN+rVV10 relaxed it, with its middle held. A reconstruction may have been missed.", "The remaining notes are on the crystal's structure and ground state.", "Without spin–orbit coupling, the gap in r²SCAN+rVV10 of a compound of Pb, Bi or Po can be far wider than the real one, as it is in PbTe and Bi₂Te₃."], "values": {"mean_surface_energy_J_per_m2": 0.74, "ionisation_energy_eV": [2.87, 2.57], "electron_affinity_eV": [2.74, 2.44], "ionisation_energy_hse06_eV": [2.98, 2.67], "electron_affinity_hse06_eV": [2.52, 2.21], "mean_tensile_surface_stress_averaged_over_directions_N_per_m": 0.2, "outer_atoms_move_out_from_slab_middle_A": [{"Ca": 0.25}, {"Ca": -0.58}]}, "structure": {"cell": {"a": 4.811, "c": 16.891}, "sites": [["Ca", "4c", 0, 0.5, 0], ["Ca", "4e", 0, 0, 0.1741], ["Bi", "4e", 0, 0, 0.3635]], "relaxed_in": "r²SCAN+rVV10", "starting_structure": "a calculated one from the Materials Project", "slab": {"atoms": 30, "thickness_A": 23.1, "surface_cell": {"a": 4.81, "b": 9.1, "gamma": 105.3}}}, "ground_state": {"method": "r²SCAN+rVV10", "program": "dft", "energy_above_hull_meV_per_atom": 0, "magnetic_order": "none"}, "notes_on_the_results": {"notes": ["The values leave out spin–orbit coupling, which takes the crystal's gap from 0.13 to 0.12 eV, and can move both band edges.", "Another cut of this face gives 0.74 J/m²."]}, "run_times": {"this_property": ["The learned potential PET-OMat, first guess at the structure, which DFT may not use (6 atoms): 11 s on 4 vCPUs (AMD EPYC).", "The learned potential PET-OMat, screening and relaxations of candidate slabs, 3 runs (at most 128 atoms): from 37 s (1 face) to 2.2 min (12 faces) on 16 vCPUs (AMD EPYC), summing to 3.5 min.", "r²SCAN+rVV10 relaxation in a fixed cell, 8 runs (cell with vacuum): from 9 s (12 atoms, 25 k-points, 4 steps) to 74 s (60 atoms, 10 k-points, 4 steps) on 16 vCPUs (AMD EPYC), summing to 6.1 min.", "r²SCAN+rVV10 single point, 8 runs: from 11 s (6 atoms, 250 k-points) to 32 s (18 atoms, 36 k-points, cell with vacuum) on 4 vCPUs (AMD EPYC), summing to 2.7 min.", "r²SCAN+rVV10 single point, 9 runs (cell with vacuum): from 19 s (36 atoms, 4 k-points) to 69 s (60 atoms, 12 k-points) on 16 vCPUs (AMD EPYC), summing to 6.5 min.", "r²SCAN+rVV10 single point with band energies, 4 runs (cell with vacuum): from 16 s (18 atoms, 36 k-points, bands at 17 k-points) to 2.4 min (42 atoms, 25 k-points, bands at 15 k-points) on 16 vCPUs (AMD EPYC), summing to 6.3 min.", "r²SCAN+rVV10 single point with band energies, 2 runs (6 atoms, bands at 1 k-point): 8 s (72 k-points) and 9 s (147 k-points) on 4 vCPUs (AMD EPYC).", "HSE06 single point with band energies, 2 runs (6 atoms, 72 k-points): 21 s (bands at 3 k-points) and 26 s (bands at 2 k-points) on 16 vCPUs (AMD EPYC).", "HSE06 single point, 4 runs (cell with vacuum): from 1.9 min (12 atoms, 16 k-points) to 61 min (36 atoms, 4 k-points) on 16 vCPUs (AMD EPYC), summing to 1.9 h.", "Together these used 37 vCPU-hours.", "These runs were for 4 cuts of its faces together."]}}